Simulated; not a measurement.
{"formula": "Ca3WO6", "space_group": "P2_1/c", "property": "point defect", "of": {"defect": "Nb on W's site"}, "method": {"name": "DD-RSH-CAM supercell at one k-point, with the atoms relaxed from where r²SCAN left them after a search in PBEsol, and corrected for its size, with r²SCAN's changes of energy in a larger supercell of 200 atoms", "program": "VASP 6.6.1, with our DFT code for the band gap and the permittivities, and pydefect 0.10.1 for the correction", "known_error": "Four deep acceptors' levels were 0.4 to 1.2 eV deeper than measured; those tests had no larger supercell and no relaxation in the hybrid."}, "notes": ["Charges from +1 to −1 were calculated, in a supercell of 80 atoms whose images lie 11.1 Å apart. There, at one mean-value k-point, away from Γ, VASP relaxed 18 defect structures with PBEsol, and then, with r²SCAN, the best at each charge that the defect held. A relaxation stops, often at its first step in the second functional, once it is predicted to gain under 4 meV more in the first or 8 meV in the second, and that gain is counted. One that runs out of steps may have up to 50 meV left. The size correction (after Kumagai and Oba) uses a static permittivity of 19 to 33 by axis.", "VASP then relaxed the perfect cell and three of the defect's structures in DD-RSH-CAM, on the same lattice. The perfect cell's atoms moved by up to 0.02 Å, which gained 0.29 eV, and the defect's structures were given the same moves beforehand. The valence-band top is the perfect cell's highest level, moved by r²SCAN's step from its k-point to the true top. The gap of 6.18 eV is DD-RSH-CAM's by our DFT code on r²SCAN's structure, plus the 0.14 eV by which relaxing widened it at the cell's k-point. These values leave out spin–orbit coupling, which narrows the ground state's gap by 0.07 eV. DD-RSH-CAM's share of exact exchange falls from 100% at short range to 25% at long range, which is the inverse of the crystal's electronic permittivity, and is half way between at 0.3 Å. Where a band edge is made of d levels whose shell isn't full, DD-RSH-CAM's gap can be far too wide: by 1 to 3 eV in the monoxides from MnO to NiO (Liu et al., 2020, J. Phys.: Condens. Matter 32, 015502). In our tests it is 0.7 eV too wide in TiO₂, whose shell is empty, and in LiCoO₂, whose cobalt has no moment, it is 6.5 eV where HSE06 gives 4.2.", "Where Nb has a partly filled d or f shell, its levels are less sure, since its starting structures and spins come from semilocal functionals, and a hybrid too can misplace such a shell.", "This Nb has no valence electron left to give once the defect's charge is −1, so at +1 the further holes are on the host's atoms. Only the nearest neighbours are listed, so longer bonds may be left out.", "The remaining notes are on the crystal's structure and ground state.", "A real form can lie above another if it is made at high pressure or temperature. DFT can also misrank two forms, as r²SCAN puts rutile above anatase, and hcp Co above bcc.", "In a wide-gap oxide of Ti, V, Nb, Ta, Mo or W, the gap in r²SCAN is typically 0 to 15% below the measured edge of absorption, by our tests."], "caution": "The crystal's structure or ground state is in some doubt; see the notes after the results.", "values": {"host_band_gap_eV": 6.18, "stable_charges": [1, -1], "further_charges_may_be_stable": true, "transition_levels": [{"charges": "+1/-1", "above_valence_band_eV": 2.2, "below_conduction_band_eV": 3.98}]}, "structure": {"cell": {"a": 5.527, "b": 5.814, "c": 9.693, "beta": 124.47}, "sites": [["Ca", "2a", 0, 0, 0], ["Ca", "4e", 0.2265, 0.0586, 0.7431], ["W", "2d", 0.5, 0, 0.5], ["O", "4e", 0.1658, 0.1755, 0.4496], ["O", "4e", 0.2609, 0.7251, 0.4279], ["O", "4e", 0.3912, 0.0545, 0.2753]], "relaxed_in": "r²SCAN", "starting_structure": "a measured one from the Crystallography Open Database"}, "ground_state": {"method": "r²SCAN", "program": "our DFT code", "energy_above_hull_meV_per_atom": 8, "magnetic_order": "none"}, "notes_on_the_results": {"notes": ["With r²SCAN, VASP also relaxed the states that are stable or nearly so in a larger supercell, of 200 atoms whose images lie 14.8 Å apart, and corrected them likewise. That changed their energies by +0.08 eV at +1, 0.00 eV at 0 and −0.05 eV at −1. DD-RSH-CAM wasn't run in that cell, and its energies at those charges are given the same changes.", "As the Fermi level rises through the gap, the defect's charge goes from +1 to −1. (+1/−1) lies 2.20 eV above the valence-band top and 3.98 eV below the conduction-band bottom. It takes more than one electron at once, but there the charge 0 lies 0.03 eV higher, so near that a negative U isn't shown.", "Counting from the valence-band top, the study from r²SCAN's energies, in HSE06's gap of 4.7 eV, has (+1/−1) at 1.10 eV. That puts (+1/−1) 3.57 eV below HSE06's conduction-band bottom.", "At a charge of −1, it has 6 O at 1.97 to 2.00 Å, where W had 6 O at 1.91 Å. At a charge of +1, it has 6 O at 1.87 to 2.19 Å, where W had 6 O at 1.91 Å, and lies 0.3 Å off the site, and 2 O atoms have moved 0.7 to 0.8 Å off their sites, and two O have formed a bond of 1.47 Å.", "The defect's own relaxation in DD-RSH-CAM gained 0.04 eV at +1, 0.25 eV at 0 and 0.01 eV at −1.", "The following capture's numbers are only for information, and aren't settled, since one of its two states isn't counted as stable. At a charge of 0 the defect can capture an electron from the conduction-band bottom, which frees 4.01 eV. The atoms then move, by 3.2 amu^½ Å in mass-weighted distance, and give 1.51 eV to phonons, so the emission peaks at 2.50 eV. Of that relaxation, 0.40 eV is the correction for the cell's size, mostly for the ions' polarisation beyond it. The motion and its forces are only those within the cell. By the forces that set off that motion, the phonons' mean energy is 51 meV, and so the Huang–Rhys factor is 30. That makes the band 0.65 eV wide at half its height in the cold, and 0.75 eV at 300 K. The two states' parabolas cross 1.0 eV up, which is the classical barrier to capture without light. Any error in DD-RSH-CAM's gap passes into these energies. This capture is at the level (0/−1), 2.17 eV above the valence-band top and 4.01 eV below the conduction-band bottom. That isn't among the levels above, since the state at a charge of 0 misses being stable by 0.03 eV where it comes nearest. In that state, with one unpaired electron and 81% of the atoms' spin on one O, it has 6 O at 1.88 to 2.25 Å, where W had 6 O at 1.91 Å.", "The remaining notes are on the crystal's structure and ground state.", "The crystal lies 8 meV per atom above another structure of this formula, one from the Materials Project in space group R-3."]}, "run_times": {"this_property": ["Our DFT code, r²SCAN DFPT permittivity and Born charges with their ground state (20 atoms, 36 k-points, further k-points of its own for the field's response): 19 s on 16 vCPUs (AMD EPYC).", "Our DFT code, RPA@r²SCAN dielectric matrix at one q-point with its ground state (20 atoms, 2 k-points, 1,071 empty bands, 150 eV screening cutoff): 13 s on 16 vCPUs (AMD EPYC).", "Our DFT code, DD-RSH-CAM single point (20 atoms, 24 k-points): 35 s on 16 vCPUs (AMD EPYC 9R45).", "Our DFT code, DD-RSH-CAM's screened stand-in single point with band energies (20 atoms, 24 k-points, bands at 6 k-points): 1.8 min on 16 vCPUs (AMD EPYC).", "Our DFT code, r²SCAN single point (20 atoms, 36 k-points): 11 s on 4 vCPUs (Intel Xeon Platinum 8488C).", "Our DFT code, HSE06 single point with band energies (20 atoms, 24 k-points, bands at 6 k-points): 92 s on 16 vCPUs (Intel Xeon).", "Our DFT code, r²SCAN single point with band energies (20 atoms, 72 k-points, bands at 4 k-points): 17 s on 4 vCPUs (Intel Xeon).", "Our DFT code, r²SCAN DFPT Γ-point phonons, permittivity and Born charges with their ground state (20 atoms, 36 k-points, further k-points of its own for the field's response): 55 s on 16 vCPUs (AMD EPYC).", "pydefect, finite-size charge corrections, 22 runs: 2 to 3 s each on 4 vCPUs, summing to 49 s.", "Its runs, timed or not, include those on the perfect crystal, and the semilocal search for the defect's structures."]}}